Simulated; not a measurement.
{"formula": "Ta5Si3", "space_group": "I4/mcm", "property": "surface energy and work function", "of": {"face": "(1 1 0)", "termination": "half a plane of Si, with 2 Ta at 1.02 Å beneath it as cut"}, "method": {"name": "r²SCAN on a slab", "program": "dft", "known_error": "In our r²SCAN tests, work functions were 0.2 eV too low on average and up to 0.7 (37 faces of 16 crystals), and five elements' mean surface energies within 21% of measurement; compounds' are untested."}, "notes": ["The surface stress is rough: in our test on one face of a metal, it went from 0.8 to 1.9 N/m with the mesh and the thickness.", "The cut leaves half of one plane on each side, and a face that ends in a whole plane can have very different values.", "The slab is bare and stoichiometric. A learned potential (PET-OMat) chose its cut and starting positions, from which r²SCAN relaxed it. A reconstruction may have been missed, and no other thickness was tried.", "The values leave out spin–orbit coupling.", "The remaining notes are on the crystal's structure and ground state.", "A real form can lie above another if it is made at high pressure or temperature. DFT can also misrank two forms, as r²SCAN puts rutile above anatase, and hcp Co above bcc."], "caution": "The crystal's structure or ground state is in some doubt; see the notes after the results.", "values": {"surface_energy_J_per_m2": 2.71, "work_function_eV": 4.61, "tensile_surface_stress_averaged_over_directions_N_per_m": 3.6, "outer_atoms_move_out_from_slab_middle_A": {"Si": -0.07}}, "structure": {"cell": {"a": 9.957, "c": 5.094}, "sites": [["Ta", "4b", 0, 0.5, 0.25], ["Ta", "16k", 0.0751, 0.2198, 0], ["Si", "4a", 0, 0, 0.25], ["Si", "8h", 0.1653, 0.6653, 0]], "relaxed_in": "r²SCAN", "starting_structure": "a measured one from the Crystallography Open Database", "slab": {"atoms": 64, "thickness_A": 14.1, "surface_cell": {"a": 7.49, "b": 10.19, "gamma": 109.9}}}, "ground_state": {"method": "r²SCAN", "program": "dft", "energy_above_hull_meV_per_atom": 53, "magnetic_order": "none"}, "notes_on_the_results": {"notes": ["The cut breaks 33.5 Ta–Si (2.64 Å), 22.3 Ta–Ta (3.26 to 3.27 Å) and 2.8 Si–Si (2.55 Å) bonds per nm², for the two new faces together.", "Another cut of this face gives 2.85 J/m², as the mean of its two sides.", "The remaining notes are on the crystal's structure and ground state.", "The crystal lies 53 meV per atom above another structure of this formula, a measured one (COD 1528331) in space group I4/mcm too but with its atoms arranged differently.", "Spin–orbit coupling takes the ground state's density of states at the Fermi level from 0.42 to 0.33 per eV per atom."]}, "run_times": {"this_property": ["The learned potential PET-OMat, first guess at the structure, which DFT may not use (16 atoms): 14 s on 4 vCPUs (AMD EPYC).", "The learned potential PET-OMat, screening and relaxations of candidate slabs, 4 runs (at most 112 atoms): from 66 s (1 face) to 2.2 min (12 faces) on 16 vCPUs, summing to 6.0 min.", "r²SCAN relaxation in a fixed cell, 4 runs (cell with vacuum): from 33 s (32 atoms, 64 k-points, 6 steps) to 71 s (64 atoms, 20 k-points, 6 steps) on 16 vCPUs (AMD EPYC), summing to 3.3 min.", "r²SCAN single point, 7 runs: from 38 s (32 atoms, 121 k-points, cell with vacuum) to 93 s (32 atoms, 480 k-points) on 16 vCPUs (AMD EPYC), summing to 6.4 min.", "r²SCAN single point (16 atoms, 960 k-points): 70 s on 4 vCPUs (AMD EPYC).", "Together these used 4.3 vCPU-hours.", "These runs were for 4 cuts of its faces together."]}}